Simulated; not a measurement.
{"formula": "La2Pd2Ag3", "space_group": "C2/m", "property": "relaxed structure and formation energy", "method": {"name": "r²SCAN", "program": "dft", "known_error": "On alloys and other crystals with few anions or none in our tests, it missed measured formation enthalpies by 0.05 eV per atom and volumes by 1.5% on average. Its competing phases and elements may have used any of our builds. Put on one zero, their energies agreed within 0.13 meV per atom in nine of ten, but about one magnetic run in fifty ended in another state."}, "notes": ["A learned potential took the relaxation's first steps, and DFT finished it. No distortion of lower symmetry was looked for, except any that an order of spins or orbitals brings, so the crystal may be unstable against one.", "The hull is built from a list of measured and predicted phases of these elements, in the same method. Most of those were relaxed by a learned potential and then loosely by DFT, which in a few left the potential's cell as it was.", "In our tests the cohesive energies of 22 transition metals missed by 0.4 eV per atom on average, and a compound carries its elements' errors in proportion.", "The states at the Fermi level are averaged over about 0.1 eV.", "A label such as Ag1 counts that element's sites, in the structure's order.", "The formation energy is relative to double hcp La, fcc Pd (ferromagnetic in r²SCAN, unlike the real metal; the moments lower that metal by about 10 meV per Pd atom) and fcc Ag.", "Our list of phases has no other structure of this formula, so none was compared."], "values": {"formation_energy_eV_per_atom": -0.508, "energy_above_hull_meV_per_atom": 36, "cohesive_energy_eV_per_atom": 4.03, "band_gap_eV": 0.0, "states_at_fermi_level_per_eV_per_atom": 0.41, "unenhanced_sommerfeld_coefficient_mJ_per_K2_per_mol_of_atoms": 0.98, "density_g_per_cm3": 8.74, "volume_Å3_per_atom": 22.1, "magnetic_order": "none", "dimensions_of_bonding": 3, "is_polar": false, "nearest_neighbours_Å": {"Pd–Pd": 2.73, "Pd–Ag": 2.8, "La–Pd": 2.86}, "neighbours": {"La": "5 Pd (1 at 2.86, 2 at 3.07 and 2 at 3.21 Å), 6 Ag at 3.30 to 3.40 Å and 3 La (1 at 3.67 and 2 at 3.98 Å)", "Pd": "1 Pd at 2.73 Å, 3 Ag (1 at 2.80 and 2 at 2.82 Å) and 5 La (1 at 2.86, 2 at 3.07 and 2 at 3.21 Å)", "Ag1": "2 Pd at 2.80 Å, 6 Ag (2 at 3.08 and 4 at 3.09 Å) and 4 La at 3.30 Å [cuboctahedron]", "Ag2": "2 Pd at 2.82 Å, 5 Ag (2 at 2.82, 1 at 3.08 and 2 at 3.09 Å) and 4 La (1 at 3.31, 1 at 3.37 and 2 at 3.40 Å)"}, "lowest_mixture_of_other_formulas": [{"formula": "LaPdAg", "space_group": "Pnma", "share_of_atoms": 0.857, "formation_energy_eV_per_atom": -0.636, "structure_is_by_analogy": true}, {"formula": "Ag", "share_of_atoms": 0.143}], "energy_above_that_mixture_meV_per_atom": 36}, "structure": {"cell": {"a": 10.08, "b": 4.303, "c": 7.207, "beta": 98.27}, "sites": [["La", "4i", 0.3816, 0, 0.6708], ["Pd", "4i", 0.0962, 0, 0.6539], ["Ag", "2a", 0, 0, 0], ["Ag", "4i", 0.3063, 0, 0.1116]], "relaxed_in": "r²SCAN", "before_relaxation": {"source": "a calculated one from the Alexandria database", "space_group": "C2/m", "cell": {"a": 10.175, "b": 4.344, "c": 7.203, "beta": 97.62}, "sites": [["La", "4i", 0.3821, 0, 0.6702], ["Pd", "4i", 0.097, 0, 0.6509], ["Ag", "2a", 0, 0, 0], ["Ag", "4i", 0.3057, 0, 0.1151]]}}, "notes_on_the_results": {"notes": ["No lower state came from starting with parallel or opposed spins."]}, "run_times": {"relaxation_and_ground_state": ["The learned potential PET-MAD, first guess at the structure, which DFT may not use (7 atoms): 13 s on 4 vCPUs (AMD EPYC).", "r²SCAN single point, 9 runs (7 atoms): from 11 s (240 k-points, light settings) to 32 s (200 k-points, spin-polarised, light settings) on 4 vCPUs (AMD EPYC), summing to 2.5 min.", "r²SCAN single point, 5 runs: from 12 s (7 atoms, 576 k-points) to 21 s (14 atoms, 120 k-points, spin-polarised, light settings) on 16 vCPUs (AMD EPYC), summing to 71 s.", "r²SCAN relaxation (7 atoms, 240 k-points, 6 steps): 12 s on 16 vCPUs (AMD EPYC).", "r²SCAN single point with band energies (7 atoms, 300 k-points, bands at 424 k-points): 12 s on 16 vCPUs (AMD EPYC).", "Together these used 36 vCPU-minutes."]}}